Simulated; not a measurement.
{"material": "amorphous Sn₆₆Ga₃₄ oxide", "family": "amorphous oxide semiconductors", "design": {"base": "Sn", "second": "Ga", "second_percent": 34, "third": null, "third_percent": 0, "fourth": null, "fourth_percent": 0}, "nominal_atomic_percent": {"Ga": 12.01, "O": 64.66, "Sn": 23.32}, "method": "One cell of this glass, which learned potentials quenched from the melt and DFT then relaxed. One cell's values scatter about the glass's. Springs kept the hot anions from pairing. So fast a quench leaves more disorder than a real glass has, and the composition may really crystallise or unmix. VASP then calculated the cells in r²SCAN+rVV10 at one k-point, without spin. A cell counts as relaxed if no force is over 0.15 eV/Å. A learned potential proposes how the ions follow a strain or a field, and directions in which it slides are pinned. That can leave one cell's modulus a fifth too high. The moduli are Voigt's averages, an upper bound. Neighbours are counted within 1.32 times the cation's usual distance to its three nearest anions, and their means are over the cations. The mean bond length averages each kind of bond's median. The formation energy is from the elements' crystals and molecules, whose runs had their own cutoff and k-meshes, with no correction. The electrons' responses are plain r²SCAN's. The spectrum is of independent electrons on a finer mesh, with the empty bands raised by HSE06's shift. Tauc's line is fitted where α is 30,000 to 200,000 per cm, and no gap is given where it ends well below the cells' lowest transitions. The index is at 633 nm, from ε∞ in a finite field, with that spectrum's dispersion.", "check_against_measurements": {"summary": "Against measurements on dense films and bulk glasses of oxides and oxynitrides, this method's mean error, and its root-mean-square error in a change, were: density 1% low and 5% (45 cases); Young's modulus 18% low and 21% (29 cases); index 1% high and 3% (34 cases); dielectric constant κ 3% low and 37% (76 cases); Tauc gap 13% low and 23% (31 cases, and 1 with no value). Over amorphous materials of all sorts, they were 1% high and 2% for 50 bond lengths, and 1% high and 13% for 53 coordination numbers. No formation energy or thermal conductivity was compared.", "properties": {"density": {"bar": "met", "least_change_taken_as_resolved": "12%"}, "Young's modulus": {"bar": "missed, with an error in a change of 21% (23% among films), against a bar of 11% and 64% for predicting no change", "least_change_taken_as_resolved": "26%"}, "refractive index": {"bar": "missed, with an error in a change of 4.1% among films, against a bar of 3.5% and 19% for predicting no change", "least_change_taken_as_resolved": "7%"}, "dielectric constant κ": {"bar": "missed, with an error in a change of 37% (45% among films), against a bar of 15% and 90% for predicting no change", "least_change_taken_as_resolved": "57%"}, "mean bond length": {"bar": "missed, with an error in a change of 2.7% among films, against a bar of 2% and 22% for predicting no change", "least_change_taken_as_resolved": "4%"}, "mean coordination number": {"bar": "missed, with an error in a change of 13% (15% among films), against a bar of 10% and 69% for predicting no change", "least_change_taken_as_resolved": "17%"}}}, "atoms_in_the_cell": {"Ga": 12, "O": 64, "Sn": 23}, "density_g_per_cm3": 6.159, "youngs_modulus_gpa": 122.166, "mean_coordination": 5.4, "mean_bond_length_angstrom": 2.015, "formation_energy_ev_per_atom": -1.81, "bulk_modulus_gpa": 104.468, "shear_modulus_gpa": 46.804, "failures": [], "structure_from_the_learned_potential": {"cubic_cell_side_angstrom": 10.756, "positions_angstrom": {"Ga": [[5.104, 3.557, 2.343], [4.738, 4.768, 7.15], [2.462, 7.721, 6.619], [10.716, 5.565, 3.899], [2.942, 8.412, 9.763], [7.494, 4.978, 4.097], [2.428, 5.76, 9.207], [10.727, 2.213, 3.855], [7.962, 4.745, 7.351], [2.968, 8.8, 4.075], [0.775, 4.352, 6.455], [10.613, 9.217, 2.899]], "O": [[4.582, 9.117, 9.906], [10.004, 4.714, 0.351], [1.312, 9.78, 3.902], [10.305, 0.944, 5.155], [7.597, 3.966, 5.662], [8.195, 0.486, 6.853], [9.287, 0.044, 9.859], [2.663, 6.851, 10.719], [5.772, 9.026, 1.88], [9.172, 10.335, 3.058], [4.7, 8.121, 4.283], [4.402, 5.363, 2.849], [7.512, 5.22, 0.396], [0.438, 0.344, 7.721], [3.305, 0.036, 8.139], [9.774, 9.075, 5.492], [2.309, 1.261, 5.468], [6.943, 9.408, 4.566], [10.555, 5.926, 5.748], [0.07, 7.177, 0.053], [5.015, 3.056, 6.472], [7.9, 2.741, 7.959], [4.045, 4.84, 8.934], [1.485, 9.535, 9.792], [0.804, 8.404, 7.055], [2.976, 7.936, 2.357], [9.187, 5.216, 8.639], [6.753, 6.626, 3.77], [4.917, 3.981, 0.503], [0.019, 7.388, 2.884], [1.91, 4.289, 10.383], [2.664, 4.338, 6.164], [9.484, 2.289, 2.419], [2.855, 9.404, 5.906], [4.897, 5.869, 5.728], [5.645, 8.413, 7.192], [9.106, 5.05, 3.137], [6.933, 7.113, 9.441], [2.505, 2.5, 8.333], [5.276, 1.614, 1.862], [5.405, 0.616, 6.69], [9.427, 7.959, 8.693], [6.629, 10.42, 9.607], [8.08, 2.313, 0.225], [5.344, 6.913, 0.615], [0.995, 5.377, 8.146], [7.945, 6.645, 6.368], [2.713, 1.396, 0.138], [7.107, 1.262, 4.413], [3.105, 7.292, 8.251], [0.013, 2.013, 9.819], [4.079, 10.569, 3.564], [5.135, 2.001, 9.389], [10.738, 10.027, 1.168], [7.308, 0.124, 1.386], [1.238, 1.673, 2.667], [6.878, 3.811, 2.769], [2.363, 6.942, 4.962], [0.345, 3.778, 4.685], [1.575, 5.272, 2.916], [3.838, 3.123, 3.678], [10.524, 3.163, 7.508], [8.482, 8.297, 0.439], [6.324, 4.89, 8.16]], "Sn": [[0.087, 4.01, 9.397], [1.706, 0.764, 9.319], [9.783, 7.481, 6.772], [6.843, 2.071, 6.332], [0.926, 10.234, 5.908], [3.514, 3.036, 10.105], [6.23, 7.598, 5.515], [8.555, 10.573, 4.96], [5.211, 10.017, 8.171], [8.547, 3.878, 1.513], [1.471, 6.785, 1.58], [10.27, 9.051, 10.179], [5.037, 7.232, 2.538], [6.061, 10.67, 3.089], [6.299, 1.347, 0.068], [9.25, 0.691, 1.177], [9.488, 1.423, 8.183], [3.191, 5.162, 4.419], [3.625, 1.659, 6.895], [6.494, 8.632, 10.756], [8.853, 6.478, 10.2], [2.912, 1.371, 3.499], [5.824, 5.468, 10.053]]}}, "structure_relaxed_by_dft": {"cubic_cell_side_angstrom": 10.737, "positions_angstrom": {"Ga": [[5.094, 3.55, 2.342], [4.697, 4.753, 7.128], [2.46, 7.7, 6.6], [10.715, 5.561, 3.903], [2.939, 8.402, 9.751], [7.487, 4.974, 4.105], [2.42, 5.754, 9.199], [10.704, 2.22, 3.848], [7.948, 4.733, 7.347], [2.969, 8.803, 4.057], [0.782, 4.339, 6.47], [10.588, 9.201, 2.894]], "O": [[4.579, 9.118, 9.899], [9.997, 4.708, 0.38], [1.312, 9.788, 3.887], [10.283, 0.941, 5.141], [7.608, 3.939, 5.656], [8.183, 0.478, 6.841], [9.252, 0.04, 9.832], [2.671, 6.838, 10.709], [5.765, 9.014, 1.872], [9.138, 10.314, 3.045], [4.689, 8.102, 4.271], [4.396, 5.35, 2.831], [7.496, 5.215, 0.396], [0.432, 0.347, 7.712], [3.288, 0.029, 8.118], [9.755, 9.052, 5.468], [2.295, 1.263, 5.448], [6.922, 9.395, 4.566], [10.535, 5.914, 5.755], [0.076, 7.166, 0.057], [5.008, 3.041, 6.445], [7.865, 2.722, 7.972], [4.031, 4.828, 8.923], [1.478, 9.521, 9.78], [0.804, 8.391, 7.051], [2.967, 7.929, 2.34], [9.167, 5.197, 8.649], [6.753, 6.623, 3.745], [4.928, 3.967, 0.495], [0.026, 7.367, 2.891], [1.902, 4.275, 10.386], [2.691, 4.341, 6.19], [9.455, 2.286, 2.42], [2.854, 9.39, 5.895], [4.904, 5.847, 5.694], [5.62, 8.381, 7.18], [9.103, 5.035, 3.145], [6.929, 7.111, 9.415], [2.495, 2.498, 8.32], [5.259, 1.609, 1.847], [5.393, 0.602, 6.665], [9.408, 7.944, 8.675], [6.624, 10.415, 9.565], [8.059, 2.327, 0.216], [5.328, 6.904, 0.599], [0.982, 5.368, 8.144], [7.929, 6.63, 6.35], [2.754, 1.377, 0.141], [7.078, 1.264, 4.4], [3.112, 7.28, 8.236], [0.016, 1.998, 9.836], [4.071, 10.55, 3.56], [5.127, 2.012, 9.342], [10.72, 10.017, 1.161], [7.293, 0.126, 1.366], [1.229, 1.695, 2.628], [6.868, 3.801, 2.774], [2.35, 6.915, 4.942], [0.391, 3.773, 4.689], [1.59, 5.247, 2.9], [3.826, 3.109, 3.685], [10.492, 3.146, 7.514], [8.47, 8.289, 0.45], [6.3, 4.883, 8.137]], "Sn": [[0.083, 3.997, 9.407], [1.706, 0.764, 9.312], [9.766, 7.474, 6.756], [6.829, 2.061, 6.326], [0.928, 10.222, 5.904], [3.511, 3.039, 10.086], [6.218, 7.582, 5.498], [8.535, 10.556, 4.949], [5.196, 9.995, 8.148], [8.53, 3.879, 1.521], [1.473, 6.758, 1.576], [10.247, 9.038, 10.156], [5.03, 7.219, 2.524], [6.053, 10.652, 3.076], [6.284, 1.359, 0.048], [9.229, 0.696, 1.172], [9.462, 1.417, 8.182], [3.198, 5.141, 4.415], [3.613, 1.653, 6.876], [6.487, 8.632, 10.729], [8.838, 6.474, 10.191], [2.892, 1.36, 3.472], [5.814, 5.466, 10.024]]}}, "run_times": ["melt and quench on the learned potential PET-MAD-S 1.6 (with VASP's single points, to correct its pressure), 6 runs (99 to 102 atoms): 2,011 to 4,445 s each on 16 vCPUs (AMD EPYC, Intel Xeon).", "r²SCAN+rVV10 relaxation in VASP, 6 runs (99 to 102 atoms): 732 to 3,138 s each on 16 vCPUs (AMD EPYC).", "r²SCAN response to a field in VASP, 4 runs (99 to 102 atoms): 1,811 to 3,723 s each on 16 vCPUs (AMD EPYC).", "r²SCAN+rVV10 force constants in VASP, 4 runs (99 to 102 atoms): 1,246 to 1,964 s each on 16 vCPUs (AMD EPYC, Intel Xeon).", "r²SCAN+rVV10 elastic constants in VASP, 6 runs (99 to 102 atoms): 1,924 to 2,998 s each on 16 vCPUs (AMD EPYC, Intel Xeon).", "HSE06 levels in VASP, 4 runs (99 to 102 atoms): 252 to 374 s each on 16 vCPUs (AMD EPYC, Intel Xeon).", "r²SCAN optical spectrum in VASP, 4 runs (99 to 102 atoms): 1,133 to 3,014 s each on 16 vCPUs (AMD EPYC, Intel Xeon)."]}